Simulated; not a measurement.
{"formula": "AgRuVO6", "space_group": "C2/c", "property": "band gap", "method": {"name": "HSE06, without phonons or spin–orbit coupling", "program": "dft", "known_error": "In our one test on a magnet of a 4d or 5d metal HSE06's gap was about 2 eV wider than the measured one, and in 44 magnetic insulators of 3d metals it missed by 0.7 eV on average."}, "notes": ["Whether the gap is direct is judged in the zone of the magnetic cell, which is twice as large as the crystal's primitive cell and folds its bands.", "The remaining notes are on the crystal's structure and ground state.", "r²SCAN can choose the wrong magnetic order, or give one to a crystal that really has none."], "caution": "Some of these results are doubtful; see the notes after them.", "structure": {"cell": {"a": 4.97, "b": 8.825, "c": 9.364, "beta": 91.01}, "sites": [["Ag", "4a", 0, 0, 0], ["Ru", "4e", 0, 0.3541, 0.25], ["V", "4e", 0, 0.684, 0.25], ["O", "8f", 0.1407, 0.4776, 0.8596], ["O", "8f", 0.1828, 0.17, 0.8645], ["O", "8f", 0.1987, 0.2073, 0.3591]], "relaxed_in": "r²SCAN", "starting_structure": "a calculated one from the Alexandria database"}, "values": {"band_gap_eV": 1.04, "gap_type": "indirect", "least_direct_gap_eV": 1.24}, "ground_state": {"method": "r²SCAN", "program": "dft", "energy_above_hull_meV_per_atom": 66, "band_gap_eV": 0.08, "magnetic_order": "antiferromagnetic", "kind_of_order_is_decided_in_this_method": false}, "notes_on_the_results": {"notes": ["HSE06 can hold up moments and open a false gap in a compound of a 4d or 5d metal that is really a metal, as many ruthenates and molybdates are.", "The remaining notes are on the crystal's structure and ground state.", "The crystal's relaxation began in space group P-31c with 18 atoms in the primitive cell, and didn't keep that symmetry.", "The magnetic order is undecided, since the states that were compared may fill their orbitals differently.", "Against the structure on which the magnetic orders were first compared, the lowest one's relaxation strains the crystal by up to 1.6% and shifts atoms by up to 0.20 Å.", "The ground state leaves out spin–orbit coupling, which is strong on Ru, and can change or remove the moments, and with them the order and any gap."]}, "run_times": {"this_property": ["HSE06 single point with band energies (36 atoms, 20 k-points, bands at 11 k-points, spin-polarised): 1.9 min on 16 vCPUs (AMD EPYC)."]}}